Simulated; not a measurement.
{"formula": "Ca4P2O", "space_group": "I4/mmm", "property": "elastic stiffness", "method": {"name": "r²SCAN, from the stresses under strains of about 1% with the atoms relaxed, at 0 K", "program": "dft", "known_error": "In our tests of r²SCAN on semiconductors and insulators without moments, the bulk modulus was typically 6% from the measured one (167 crystals), and the shear modulus 4%, mostly too high (57)."}, "notes": ["The constants are the independent ones, in Voigt's notation, with x along a and y in the plane of a and b.", "The first three moduli are a polycrystal's, as Hill's means of Reuss's and Voigt's bounds, and they give the sound speeds and the Debye temperature. The hydrostatic bulk modulus is a single crystal's, in the limit of zero pressure. The minimum conductivity is Cahill's estimate of what vibrations alone would carry in the same solid fully disordered, at high temperature, and isn't the crystal's.", "An elastically stable crystal can still have unstable vibrations.", "The remaining notes are on the crystal's structure and ground state.", "The gap in r²SCAN is typically 20 to 30% too narrow, by our tests."], "values": {"bulk_modulus_GPa": 66.8, "shear_modulus_GPa": 48.6, "young_modulus_GPa": 117, "poisson_ratio": 0.21, "elastically_stable": true, "elastic_constants_GPa": {"C11": 150, "C12": 21.5, "C13": 32.0, "C33": 131, "C44": 44.0, "C66": 42.7}, "density_g_per_cm3": 2.61, "hydrostatic_bulk_modulus_GPa": 66.8, "bulk_modulus_bounds_GPa": [66.8, 66.8], "shear_modulus_bounds_GPa": [48.1, 49.2], "universal_anisotropy_index": 0.11, "bulk_over_shear_modulus": 1.37, "young_moduli_along_x_y_z_GPa": [141, 141, 119], "linear_compressibilities_along_x_y_z_per_TPa": [4.85, 4.85, 5.26], "longitudinal_sound_speed_km_per_s": 7.1, "transverse_sound_speed_km_per_s": 4.31, "mean_sound_speed_km_per_s": 4.77, "debye_temperature_K": 509, "minimum_lattice_thermal_conductivity_W_per_m_K": 1.1}, "structure": {"cell": {"a": 4.486, "c": 15.042}, "sites": [["Ca", "4c", 0, 0.5, 0], ["Ca", "4e", 0, 0, 0.1732], ["P", "4e", 0, 0, 0.3639], ["O", "2a", 0, 0, 0]], "relaxed_in": "r²SCAN", "starting_structure": "a calculated one from the Materials Project"}, "ground_state": {"method": "r²SCAN", "program": "dft", "energy_above_hull_meV_per_atom": 0, "magnetic_order": "none"}, "run_times": {"this_property": ["r²SCAN relaxation in a fixed cell for the elastic constants, 2 runs (7 atoms, 147 k-points): 12 s (5 steps) and 15 s (4 steps) on 16 vCPUs (AMD EPYC).", "r²SCAN relaxation in a fixed cell for the elastic constants, 3 runs (7 atoms, 147 k-points): from 4 s (1 step) to 13 s (5 steps) on 4 vCPUs (AMD EPYC), summing to 29 s.", "Together these used 9.1 vCPU-minutes."]}}